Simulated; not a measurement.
{"formula": "Au", "space_group": "Im-3m", "property": "lattice thermal conductivity", "of": {"temperature_K": 300}, "method": {"name": "harmonic phonons by finite displacements in r²SCAN", "program": "Our DFT code for the forces and phonopy 4.13 for the interpolation, with our own scripts for the force constants and sums", "known_error": "In our tests of r²SCAN, 11 of 136 crystals with a measured structure had an imaginary mode, and in 7 crystals whose lowest mode was at 20i to 73i cm⁻¹, VASP's lay within 9 cm⁻¹ of it."}, "notes": ["The electrons are smeared by 0.15 eV, which weakens any anomaly that comes from the Fermi surface.", "In a metal an imaginary mode can depend on the functional: in our test on a compound without moments, one of about 70i cm⁻¹ in r²SCAN was a real 75 in PBEsol.", "The k-points can move a metal's low modes far: in our tests a denser mesh raised one by half in one metal, and made a large imaginary one real in another.", "Wavevectors q are in the reciprocal axes of the conventional cell.", "The values leave out spin–orbit coupling."], "caution": "The crystal's structure or ground state is in some doubt; see the notes after the results.", "values": {"conductivity_W_per_m_K": null}, "structure": {"cell": {"a": 3.278}, "sites": [["Au", "2a", 0, 0, 0]], "relaxed_in": "r²SCAN", "starting_structure": "a calculated one from the Materials Cloud three-dimensional crystals database, as copied in the data set Massive Atomic Diversity"}, "ground_state": {"method": "r²SCAN", "program": "our DFT code", "energy_above_hull_meV_per_atom": 20, "magnetic_order": "none"}, "notes_on_the_results": {"notes": ["No conductivity was calculated, since the Boltzmann equation needs every phonon to be real.", "There are imaginary modes at 1 of the 8 wavevectors that were calculated. The lowest calculated mode is 13i cm⁻¹ at q = (1/4, 1/4, 0). It moves the atoms mostly across the wavevector. So the crystal, as calculated, would probably distort at 0 K, unless zero-point motion prevents it. Heat can make such a structure stable, which harmonic phonons can't show.", "The remaining notes are on the crystal's structure and ground state.", "Another structure of this formula, one from the Materials Project in space group Fm-3m, lies 20 meV per atom below the crystal."]}, "run_times": {"this_property": ["Our DFT code, r²SCAN single point, 5 runs: from 4 s (1 atom, 24×24×24 k-mesh) to 22 s (2 atoms, 6,912 k-points) on 4 vCPUs (AMD EPYC), summing to 48 s.", "Our DFT code, r²SCAN single point, 10 runs: from 12 s (2 atoms, 6,912 k-points) to 52 s (4 atoms, 8,000 k-points) on 16 vCPUs (AMD EPYC), summing to 4.1 min.", "phonopy, phonon spectrum and thermal properties from given force constants (1 atom): 2 s on 4 vCPUs (Intel Xeon).", "phonopy, phonon density of states from given force constants (1 atom): 2 s on 4 vCPUs (Intel Xeon).", "Together these used 69 vCPU-minutes."]}}